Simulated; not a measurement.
{"formula": "LaRh2P2", "space_group": "P4/nmm", "property": "surface energy and work function", "of": {"face": "(1 0 1)", "termination": "P, with Rh at 0.11 Å beneath it as cut"}, "method": {"name": "r²SCAN on a slab", "program": "dft", "known_error": "In our r²SCAN tests, work functions were 0.2 eV too low on average and up to 0.7 (37 faces of 16 crystals), and five elements' mean surface energies within 21% of measurement; compounds' are untested."}, "notes": ["The surface stress is rough: in our test on one face of a metal, it went from 0.8 to 1.9 N/m with the mesh and the thickness.", "The cut breaks 13.6 La–P (3.13 to 3.19 Å), 13.6 La–Rh (3.23 to 3.25 Å), 13.6 Rh–P (2.35 to 2.48 Å) and 4.5 Rh–Rh (2.97 Å) bonds per nm², for the two new faces together.", "The slab is bare and stoichiometric. A learned potential (PET-OMat) chose its cut and starting positions, from which r²SCAN relaxed it. A reconstruction may have been missed, and no other thickness was tried."], "caution": "Some of these results are doubtful; see the notes after them.", "structure": {"origin_choice": 2, "cell": {"a": 4.201, "c": 9.608}, "sites": [["La", "2c", 0.25, 0.25, 0.2581], ["Rh", "2a", 0.75, 0.25, 0], ["Rh", "2c", 0.25, 0.25, 0.6093], ["P", "2b", 0.75, 0.25, 0.5], ["P", "2c", 0.25, 0.25, 0.8632]], "relaxed_in": "r²SCAN", "starting_structure": "a calculated one from the Materials Project", "slab": {"atoms": 30, "thickness_A": 11.5, "surface_cell": {"a": 4.2, "b": 10.49, "gamma": 90.0}}}, "values": {"surface_energy_J_per_m2": 1.03, "work_function_eV": 4.31, "tensile_surface_stress_averaged_over_directions_N_per_m": 0.9, "outer_atoms_move_out_from_slab_middle_A": {"P": -0.34}}, "ground_state": {"method": "r²SCAN", "program": "dft", "energy_above_hull_meV_per_atom": 2, "magnetic_order": "none"}, "notes_on_the_results": {"notes": ["The final run, on a finer mesh than the relaxation's, leaves forces of up to 0.13 eV/Å, so the moves are rough.", "Another cut of this face gives 1.18 J/m²."]}, "run_times": {"this_property": ["The learned potential PET-OMat, first guess at the structure, which DFT may not use (10 atoms): 9 s on 4 vCPUs (Intel Xeon).", "The learned potential PET-OMat, screening and relaxations of candidate slabs, 3 runs (at most 112 atoms): from 32 s (1 face) to 2.5 min (13 faces) on 16 vCPUs (Intel Xeon), summing to 3.7 min.", "r²SCAN relaxation in a fixed cell, 5 runs (cell with vacuum): from 23 s (20 atoms, 81 k-points, 5 steps) to 52 s (30 atoms, 36 k-points, 6 steps) on 16 vCPUs (AMD EPYC), summing to 3.5 min.", "r²SCAN single point, 9 runs: from 11 s (10 atoms, 1,183 k-points) to 54 s (40 atoms, 100 k-points, cell with vacuum) on 16 vCPUs (AMD EPYC), summing to 4.2 min.", "Together these used 3.0 vCPU-hours.", "These runs were for 5 cuts of its faces together."]}}